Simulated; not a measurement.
{"formula": "BaAu2SnSe3S", "space_group": "P1", "property": "piezoelectric response", "method": {"name": "r²SCAN+rVV10, from the Berry phases and stresses of strained cells, the Born charges and the vibrations at Γ, at 0 K, with the response to a field in r²SCAN", "program": "dft", "known_error": "In our tests of r²SCAN on three crystals like wurtzite, d₃₃ was 2 to 20% from the measured one, and a soft crystal's coefficients, or those whose electrons' and atoms' parts largely cancel, can be much further off."}, "notes": ["The coefficients are the independent ones of one domain, in Voigt's notation, with x along a and y in the plane of a and b. e is for a held strain, and d for a free crystal. Both change sign in the inverted crystal.", "The values leave out spin–orbit coupling."], "caution": "The crystal's structure or ground state is in some doubt; see the notes after the results.", "structure": {"cell": {"a": 6.632, "b": 6.685, "c": 6.706, "alpha": 103.27, "beta": 119.15, "gamma": 106.07}, "sites": [["Ba", "1a", 0, 0, 0], ["Au", "1a", 0.4979, 0.6773, 0.1761], ["Au", "1a", 0.5022, 0.3133, 0.837], ["Sn", "1a", 0.9932, 0.4906, 0.4942], ["Se", "1a", 0.0248, 0.4917, 0.8902], ["Se", "1a", 0.3996, 0.4912, 0.5414], ["Se", "1a", 0.9714, 0.8594, 0.4651], ["S", "1a", 0.6154, 0.1457, 0.1185]], "relaxed_in": "r²SCAN+rVV10", "starting_structure": "a calculated one from the Open Quantum Materials Database"}, "values": {"largest_longitudinal_e_C_per_m2": 0.19, "largest_longitudinal_d_pC_per_N": 12.5, "largest_shear_d_pC_per_N": 17.6, "size_of_hydrostatic_d_pC_per_N": 2.4, "largest_longitudinal_g_mV_m_per_N": 91.3, "largest_thickness_coupling_k2_percent": 0.6, "largest_shear_thickness_coupling_k2_percent": 1.8, "largest_clamped_film_e31f_C_per_m2": 0.28, "largest_harvesting_figure_GPa": 0.56, "e_C_per_m2": {"e11": -0.12, "e12": -0.08, "e13": 0.09, "e14": -0.02, "e15": -0.06, "e16": -0.05, "e21": -0.11, "e22": -0.02, "e23": 0.09, "e24": 0.0, "e25": 0.02, "e26": 0.0, "e31": -0.01, "e32": -0.02, "e33": 0.05, "e34": -0.03, "e35": -0.05, "e36": 0.01}, "d_pC_per_N": {"d11": -4.6, "d12": -5.1, "d13": 7.6, "d14": -0.5, "d15": -3.8, "d16": -13.2, "d21": -5.3, "d22": -1.0, "d23": 5.0, "d24": 1.7, "d25": 1.8, "d26": -4.5, "d31": 0.4, "d32": -2.5, "d33": 2.4, "d34": -3.0, "d35": -4.2, "d36": -0.3}}, "ground_state": {"method": "r²SCAN+rVV10", "program": "dft", "energy_above_hull_meV_per_atom": 27, "magnetic_order": "none"}, "notes_on_the_results": {"notes": ["Elastic constants, with the atoms free and no field: C₁₁ = 46.0, C₁₂ = 23.6, C₁₃ = 26.6, C₂₂ = 47.0, C₂₃ = 28.4, C₃₃ = 53.7, C₄₄ = 14.7, C₅₅ = 17.0 and C₆₆ = 7.4 GPa, among others.", "The longitudinal e is largest in size along (x, y, z) = (0.88, 0.44, 0.17), at −0.19 C/m². Of that, −0.08 comes from the electrons with the atoms held, and −0.11 from the atoms' shifts, to which the vibration at 153 cm⁻¹ (81% S and 10% Se, by kinetic energy) gives −0.13.", "A plate's most nearly longitudinal thickness vibration has a coupling k² of up to 0.6%, with the plate's normal along (x, y, z) = (0.84, 0.54, −0.03). Along it, the static permittivity with the cell held is 14.9, and the stiffness against stretching is 37 GPa. A shear thickness vibration's k² is up to 1.8%, with the normal along (x, y, z) = (0.53, 0.53, 0.67). Its motion is along (x, y, z) = (−0.54, −0.50, 0.67), with an e of 0.13 C/m² in size and a stiffness at zero field of 7.1 GPa. The static permittivity along that normal is 14.1.", "In a film that its substrate holds in the plane, the transverse coefficient e₃₁,f, which is the charge on its faces for a stretch in the plane, is up to 0.28 C/m² in size, with the film's normal along (x, y, z) = (0.88, 0.45, 0.15). With that normal, e₃₁,f is +0.28 C/m² for a stretch along (x, y, z) = (−0.13, −0.07, 0.99), against +0.06 for one across that. Of the +0.28, +0.12 comes from the electrons with the atoms held, and +0.16 from the atoms' shifts, to which the vibration at 30 cm⁻¹ (61% Ba, 20% Se and 15% Au, by kinetic energy) gives +0.13. The harvesting figure e₃₁,f²/ε is up to 0.56 GPa, with the normal along (x, y, z) = (0.88, 0.45, 0.13), where the film's relative permittivity is 15.4.", "In size, the largest longitudinal d is 12.5 pC/N, along (x, y, z) = (0.80, 0.59, 0.04). The largest voltage coefficient g of a plate with electrodes on its faces, which is d over the free crystal's permittivity, both along its normal, is 91.3 mV m/N, along (x, y, z) = (0.80, 0.61, 0.00). The largest shear coefficient of any cut is 17.6 pC/N in size, with the field along (x, y, z) = (0.59, 0.45, 0.67), and the shear in a plane that contains the field. The hydrostatic coefficient, which is the polarisation that an equal pressure on all sides gives, is 2.4 pC/N in size.", "The remaining notes are on the crystal's structure and ground state.", "At its size, the gap in r²SCAN+rVV10 is typically 20 to 40% too narrow, by our tests, and can be under half the real one."]}, "run_times": {"this_property": ["r²SCAN+rVV10 finite-difference Γ-point phonons with their ground state (8 atoms, 5×5×5 k-mesh): 2.9 min on 16 vCPUs (AMD EPYC).", "r²SCAN DFPT permittivity and Born charges with their ground state (8 atoms, 5×5×5 k-mesh, further k-points of its own for the field's response): 68 s on 16 vCPUs (AMD EPYC).", "r²SCAN+rVV10 single point with Berry-phase polarisation, 13 runs (8 atoms, 7×7×7 k-mesh): 15 to 52 s each on 16 vCPUs, summing to 6.2 min.", "Together these used 2.7 vCPU-hours."]}}